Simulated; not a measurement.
{"formula": "Mg3RhAg", "space_group": "Cmcm", "property": "optical response and colour of a metal", "method": {"name": "r²SCAN", "program": "dft", "known_error": "In our tests on 21 metals, its reflectance near 633 nm missed the measured one by 4 percentage points in the median, but by 19 to 28 in copper, TiN and AuAl₂, and in an earlier test by 38 in VN."}, "notes": ["The spectrum is that of independent particles, without local fields or spin–orbit coupling. The free electrons' damping isn't calculated, but taken as 0.1 eV. The transitions between bands are smeared by 0.1 eV, and their lifetimes, which would smooth peaks and dips, are left out.", "A reflectance is a flat surface's at normal incidence, and the colour is that of its mirror reflection in daylight. They and ε are means over polarisations. The film is free-standing and has that mean ε, and the sunlight is AM1.5G. The sphere is far smaller than the wavelength, and a value for a range is a mean over photon energy. The dip is the lowest clear local minimum from 390 to 750 nm, and its place is only rough.", "r²SCAN puts the filled d bands of Ag too high, so any transitions from them begin too low, in a true metal by some tenths of an eV.", "The lowest plasmon is taken as the first energy at which ε₁ rises through zero with an ε₂ under 2, or under 5 if that zero is sharp. The strongest peak of energy loss can lie far higher. Over 8 eV ε₁ often grazes zero, so the plasmon can be many eV wide, and another zero could have counted. Its energy hasn't been tested against measurement."], "values": {"unscreened_plasma_energy_of_free_electrons_eV": 5.76, "least_unscreened_plasma_energy_over_polarisations_eV": 4.68, "polarisation_of_plasmon_and_onset": "along c", "lowest_plasmon_eV": 10.98, "interband_onset_eV": null, "reflectance_percent": {"450 nm": 54, "550 nm": 51, "633 nm": 61, "650 nm": 63}, "permittivity_at_633_nm": {"ε1": -7.0, "ε2": 10}, "dip_in_reflectance": {"wavelength_nm": 520, "reflectance_percent": 48}, "interband_ε2": {"0.5 eV": 90, "0.75 eV": 44, "1 eV": 25, "1.25 eV": 14, "1.5 eV": 12, "2 eV": 10, "3 eV": 12, "5 eV": 3.3}, "plasmonic_quality_−ε1/ε2_at_633_nm": 0.67, "colour_CIELAB": {"L*": 78, "a*": 8, "b*": 0, "C*": 8}, "sunlight_absorbed_by_an_opaque_piece_percent": 31, "daylight_through_a_10_nm_film_percent": 37, "width_of_hyperbolic_range_eV": 0.0, "absorption_of_a_small_sphere_in_water_um2_per_um3": {"400 to 700 nm": 22, "700 to 1350 nm": 4.6}, "mean_interband_ε2_from_800_to_2500_nm": 32}, "structure": {"cell": {"a": 4.578, "b": 16.389, "c": 4.586}, "sites": [["Mg", "4c", 0, 0.0612, 0.25], ["Mg", "4c", 0, 0.2491, 0.25], ["Mg", "4c", 0, 0.4345, 0.25], ["Rh", "4c", 0, 0.8481, 0.25], ["Ag", "4c", 0, 0.6565, 0.25]], "relaxed_in": "r²SCAN", "starting_structure": "a calculated one from the Alexandria database"}, "ground_state": {"method": "r²SCAN", "program": "dft", "energy_above_hull_meV_per_atom": 36, "magnetic_order": "none"}, "notes_on_the_results": {"notes": ["The free electrons' plasma energy is 5.76 eV (6.2 along a, 4.7 along b and 6.3 along c). The plasmon is given for light polarised along c, where the crystal conducts best. With the transitions between bands, the lowest plasmon lies at 10.98 eV, where that polarisation's ε₁ rises through zero and ε₂, with the free electrons' part, is 1.2. By axis, the lowest plasmons are: none under 8 eV along a, 7.98 eV along b and none under 8 eV along c.", "Up to 8 eV, the mean ε₂ of the transitions between bands has a local peak of 13 at 2.7 eV. For light polarised along c, the ε₂ of the transitions between bands is already over 1 at 0.3 eV, the lowest energy that is looked at, so no onset is given. A clear window, in which it stays under 1 just above the plasmon, is looked for only where the plasmon lies under 5 eV.", "At 633 nm, depending on the polarisation, it reflects 62% along a, 61% along b and 58% along c, a contrast of 4 points.", "Between 0.5 and 5 eV, a small sphere of it in water absorbs with its most prominent peak at 4.77 eV, where its cross-section for each volume is 139 μm² per μm³ and ε is −3.1 + 3.1i for the polarisation that absorbs most. The sphere's plasmon needs ε₁ near −3.5 and a small ε₂."]}, "run_times": {"this_property": ["r²SCAN single point with independent-particle optics (10 atoms, 336 k-points, 168-point k-mesh for the optics, 132 bands, k·p interpolation between the k-points): 89 s on 4 vCPUs (AMD EPYC)."]}}